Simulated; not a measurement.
{"formula": "CaIn2CrF6", "space_group": "Pmmn", "property": "electric field gradients and quadrupole couplings", "method": {"name": "r²SCAN+U (U = 1 eV on Cr)", "program": "dft", "known_error": "In our tests on 74 crystals, none a known magnet or with a U, 83 quadrupole couplings lay typically 10% from the measured ones, but small ones can be far off, and in four salts with nearly degenerate d orbitals Fe's Mössbauer splittings were mostly 1.6 to 3 times too large."}, "notes": ["The gradients are for atoms at rest. Vzz is the tensor's principal value of largest size. A coupling is the size of eQVzz/h, for the isotope's tabulated quadrupole moment Q (Stone, IAEA, INDC(NDS)-0833, 2021). A site's number counts its element's sites in the structure's order.", "Spin–orbit coupling is left out, which can move the gradients at and beside In. In our tests it moved some heavy elements' by next to nothing, and Bi's in Bi₂Se₃ by over half.", "The gradients are those of the magnetic state, whose order, uneven filling of the orbitals or slight distortion can give a site a gradient or an asymmetry that the structure's symmetry forbids. Where it makes a site's atoms differ, the largest is given. An NQR line leaves out the hyperfine field of that order, which would split it.", "The remaining notes are on the crystal's structure and ground state.", "In our tests on five chlorides and bromides, the gap in r²SCAN with a U was up to 1.5 eV too narrow. We have tested no fluoride, whose gap may be several eV too narrow.", "r²SCAN+U can choose the wrong magnetic order, or give one to a crystal that really has none."], "caution": "The crystal's structure or ground state is in some doubt; see the notes after the results.", "structure": {"origin_choice": 2, "cell": {"a": 5.843, "b": 9.351, "c": 6.121}, "sites": [["Ca", "2a", 0.25, 0.25, 0.2471], ["In", "4e", 0.25, 0.0211, 0.7175], ["Cr", "2b", 0.25, 0.75, 0.2397], ["F", "4e", 0.25, 0.0153, 0.3362], ["F", "4f", 0.5007, 0.25, 0.5365], ["F", "4f", 0.5104, 0.25, 0.9848]], "relaxed_in": "r²SCAN+U (U = 1 eV on Cr)", "starting_structure": "a calculated one from the Alexandria database"}, "values": {"sites": {"Ca": {"Vzz_1e21_V_per_m2": -1.4, "asymmetry": 0.65, "isotope": "43Ca", "quadrupole_coupling_size_MHz": 1.38, "highest_NQR_line_MHz": 0.283}, "In": {"Vzz_1e21_V_per_m2": -10.4, "asymmetry": 0.12, "Vzz_axis": "towards a neighbouring F", "isotope": "115In", "quadrupole_coupling_size_MHz": 195, "highest_NQR_line_MHz": 32.4}, "Cr": {"Vzz_1e21_V_per_m2": -2.07, "asymmetry": 0.38, "isotope": "53Cr", "quadrupole_coupling_size_MHz": 7.49, "highest_NQR_line_MHz": 3.84}, "F1": {"Vzz_1e21_V_per_m2": 1.67, "asymmetry": 0.44}, "F2": {"Vzz_1e21_V_per_m2": 4.79, "asymmetry": 0.07}, "F3": {"Vzz_1e21_V_per_m2": 5.98, "asymmetry": 0.18}}}, "ground_state": {"method": "r²SCAN+U", "program": "dft", "energy_above_hull_meV_per_atom": 123, "magnetic_order": "antiferromagnetic"}, "notes_on_the_results": {"notes": ["Among the atoms of In, Vzz lies along 2 different directions.", "By Löwdin's projections, In's p orbital along the axis of Vzz holds 0.28 electrons, and the two across it 0.19 each on average. These counts move charge from anions to cations, so they compare only between sites with like neighbours, and to about 0.03 electron. In our tests an imbalance of under 0.2 electron followed the gradient poorly.", "The remaining notes are on the crystal's structure and ground state.", "The electrons with a U may settle in several states, and this is the lowest that a search found in this cell."]}, "run_times": {"this_property": ["r²SCAN+U single point with electric field gradients (40 atoms, 60 k-points, spin-polarised): 43 s on 16 vCPUs (AMD EPYC).", "r²SCAN+U single point (40 atoms, 60 k-points, spin-polarised): 58 s on 16 vCPUs (AMD EPYC).", "Together these used 27 vCPU-minutes."]}}